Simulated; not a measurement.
{"formula": "PbHg2O4", "space_group": "C2/m", "property": "band gap", "method": {"name": "HSE06, without phonons or spin–orbit coupling, but for the values that name the coupling", "program": "dft", "known_error": "In our tests on 27 semiconductors to which it gave under 1 eV, HSE06 missed the measured gap by 0.2 eV on average."}, "notes": ["HSE06's band edges were sought on its k-mesh, at points where the ground state's bands lie at or near their edges, and where its own levels pointed to a narrower gap. So a place that symmetry doesn't fix is usually taken from those bands, and is only rough.", "The change that spin–orbit coupling makes to the gap is from HSE06 made self-consistent with it.", "Coordinates of k are in the reciprocal axes of the conventional cell."], "caution": "The crystal's structure or ground state is in some doubt; see the notes after the results.", "values": {"band_gap_eV": 0.93, "gap_type": "indirect", "valence_top_at": "near k = (1, 0.25, 0)", "conduction_bottom_at": "Γ", "least_direct_gap_eV": 1.46, "least_direct_gap_at": "Γ", "band_gap_with_spin_orbit_eV": 0.95, "least_direct_gap_with_spin_orbit_eV": 1.47}, "structure": {"cell": {"a": 12.587, "b": 3.497, "c": 5.396, "beta": 112.52}, "sites": [["Pb", "2a", 0, 0, 0], ["Hg", "4i", 0.3067, 0, 0.2897], ["O", "4i", 0.1546, 0, 0.3459], ["O", "4i", 0.4436, 0, 0.179]], "relaxed_in": "r²SCAN", "starting_structure": "a calculated one from the Alexandria database"}, "ground_state": {"method": "r²SCAN", "program": "dft", "energy_above_hull_meV_per_atom": 27, "band_gap_eV": 0.3, "band_gap_with_spin_orbit_eV": 0.31, "magnetic_order": "none"}, "notes_on_the_results": {"notes": ["The coupling changes the ground state's gap by at most a third, and on average narrows its direct gaps by under a third of the least one, so the bands are taken not to be inverted by it.", "The remaining notes are on the crystal's structure and ground state.", "Learned potentials relaxed some other structures of this formula and put them higher, and DFT didn't calculate them, so one may still be lower."]}, "run_times": {"this_property": ["HSE06 single point with band energies (7 atoms, 135 k-points, bands at 8 k-points): 16 s on 16 vCPUs (AMD EPYC).", "HSE06+SOC single point with band energies (7 atoms, 135 k-points, bands at 2 k-points): 86 s on 16 vCPUs (Intel Xeon).", "Together these used 27 vCPU-minutes."]}}